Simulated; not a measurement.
{"formula": "Sm4Mg3Co2", "space_group": "P2/m", "property": "altermagnetism and spin splitting", "method": {"name": "r²SCAN", "program": "our DFT code", "known_error": "Its classing of a given order agreed with a second analysis for all 137 antiferromagnets in our tests, so it is as sure as the calculated order and structure."}, "notes": ["The class leaves out the moments of the 4f electrons that are held in the core, and so holds only while those have no order of their own.", "The remaining notes are on the crystal's structure and ground state.", "Sm is calculated as trivalent, with its 4f electrons held in the core, so their moment and levels are left out. Its PAW file is pslibrary's, regenerated with an added f projector that was set by agreement with VASP.", "r²SCAN puts the magnetic metals Cr, Fe and Co too low in energy beside many of their compounds, so one that has been made can seem unstable, most of all where that element is among its competing phases.", "r²SCAN can give a metal moments that are too large, or that the real one lacks, and can choose the wrong order."], "caution": "The crystal's structure or ground state is in some doubt; see the notes after the results.", "structure": {"cell": {"a": 7.696, "b": 3.686, "c": 8.446, "beta": 109.19}, "sites": [["Sm", "2m", 0.093, 0, 0.7216], ["Sm", "2m", 0.393, 0, 0.1809], ["Mg", "1b", 0, 0.5, 0], ["Mg", "2n", 0.2967, 0.5, 0.5022], ["Co", "2n", 0.3531, 0.5, 0.8993]], "relaxed_in": "r²SCAN", "starting_structure": "a calculated one from the Materials Project"}, "values": {"is_altermagnet_without_4f_moments": false, "largest_spin_moment_within_a_sphere_without_4f_moments_μB": 1.29}, "ground_state": {"method": "r²SCAN", "program": "our DFT code", "energy_above_hull_meV_per_atom": 18, "magnetic_order_without_4f_moments": "antiferromagnetic", "kind_of_order_is_decided_in_this_method": false}, "notes_on_the_results": {"notes": ["In the calculated order, spins are parallel out to 6.21 Å, and opposed in all of the Co–Co pairs at 7.14 Å and in none at 7.22 Å. The real crystal's pattern can be another.", "It isn't an altermagnet, since a translation takes one spin's atoms to the other's, which makes the two spins' bands the same at every k-point. None of the orders that were searched is one.", "The remaining notes are on the crystal's structure and ground state.", "The magnetic order is undecided, since the lowest states are too close to rank with confidence."]}}